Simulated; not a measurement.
{"formula": "SnP2S6", "space_group": "R3", "property": "the band gap in the modified Becke–Johnson potential, a semilocal stand-in for a hybrid", "method": {"name": "the mBJ potential, starting from the crystal as relaxed in r²SCAN+rVV10", "program": "VASP 6.6.1", "run_in": "mBJ", "in_general": "Tran and Blaha's potential (2009) is made for gaps. It is self-consistent on the ground state's structure and magnetic order, without spin–orbit coupling. In our tests against measured gaps, it erred by 0.2 eV without bias for 29 common s–p semiconductors, where r²SCAN was 0.55 too low. mBJ averaged 0.7 too low for wide-gap insulators, 0.4 for empty d shells and 1.3 for copper(I). Open d shells can be far off. VASP gives the potential and its levels, and our own scripts find the band edges.", "caveats": ["The authors of mBJ fitted its two parameters to the measured band gaps of 23 solids, and this crystal may have been among them."]}, "values": {"band_gap_in_mBJ_in_eV": 1.92, "excess_of_the_least_direct_gap_over_the_band_gap_in_mBJ_in_eV": 0.13}, "structure": {"cell": {"a": 6.017, "c": 19.484}, "sites": [["Sn", "3a", 0, 0, 0], ["P", "3a", 0, 0, 0.2757], ["P", "3a", 0, 0, 0.3896], ["S", "9b", 0.0122, 0.3393, 0.0845], ["S", "9b", 0.0132, 0.676, 0.9148]], "relaxed_in": "r²SCAN+rVV10", "starting_structure": "a calculated one from the Materials Project"}, "notes_on_the_results": {"notes": ["Band gap in mBJ, by VASP, on the structure that r²SCAN+rVV10 gave: 1.92 eV, indirect, from a point near k = (0.68, −0.34, 0.33) to Γ. The least direct gap is 2.04 eV, at a point near k = (0.65, −0.35, 0.2). Here k is in the reciprocal axes of the conventional cell.", "The potential's strength c, which follows from the cell's mean of |∇ρ|/ρ, is 1.26. Becke and Johnson's own potential has c = 1.", "Band gap in r²SCAN+rVV10 itself, by our DFT code in the ground state: 1.56 eV, indirect, from a point near k = (0.68, −0.34, 0.25) to Γ."]}, "run_times": {"this_calculation": ["VASP, mBJ ground state and band-edge search (9 atoms, 4×4×4 k-mesh): 1.9 min on 16 vCPUs (AMD EPYC)."]}}